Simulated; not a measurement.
{"material": "AlN with Li on 4.17% of the cation sites and Hf on 8.33% of the cation sites, stress-free", "series": ["AlN with 2 Li on cation sites and 4 X on cation sites, in a cell of 48 formula units, stress-free: the element X changes", "AlN with n Li on cation sites and 2n Hf on cation sites, in a cell of 48 formula units, stress-free: the number n changes"], "method": "Plane-wave PAW DFT in our DFT code, with static nuclei, in a neutral periodic cell of 48 formula units, Al42Hf4Li2N48. Structures were searched with the learned potential PET-MAD, which also proposed the steps, and relaxed on r²SCAN+rVV10's forces at the k-point (¼, ¼, ¼). Values in r²SCAN, PBEsol and LDA are each relaxed again in that functional, on its own lattice, and HSE06's are single points on the r²SCAN+rVV10 structures. Energies, gaps and charges are taken on four k-points that include Γ, after a search for lower electronic states, which also tries spin in the main method, and in the others if the gap is narrow. A gap is between the last filled and the first empty level there, a defect's included. The smooth cutoff is centred at 570 eV, or 510 eV in HSE06. The cell's size and c/a are free, and it keeps its hexagonal shape. The cations are in one fixed quasi-random arrangement. Coordinations are Hoppe's effective ones, with their weighted bond lengths. The dopants' and vacancies' sites aren't searched again in the reversed state, so it can differ in energy. Uniform reversal is a climbing elastic band on which the columns of atoms along c are held in step. The atoms are otherwise free. A barrier is its top over the starting state. That top wasn't tested for a second unstable direction, so a lower way may lie beside it. The polarisation is half the charge that a reversal moves along c, by Berry phases. Those phases, and the images' and the reversed state's energies, are at (¼, ¼, ¼). The steepest slope is the field along c at which the band's own path would run downhill throughout. Nothing is relaxed in a field, so it only estimates the intrinsic coercive field. Real films switch by nuclei and moving walls, at lower fields. The free path holds no atoms, and its barrier depends on the cell's size. It was searched with PET-MAD, on which its way between the saddles rests. The other methods have only the saddle that is highest in the main one.", "known_errors": ["The checks against measurements give mean differences, for r²SCAN+rVV10 unless another method is named. Our marks were set beforehand. A value's is in brackets, and changes between compositions or stresses have to be within 50% of their size, with 80% going the right way.", "The polarisation, against the remanent one of AlScN, AlBN, AlYN, AlGdN, GaScN and ZnMgO films: 7% off on 15 values (mark 10%); the changes are 37% off; 6 of 6 go the right way. This met our marks.", "The steepest slope of a uniform reversal's energy against its polarisation, in stress-free cells, against alloy films' coercive fields: 4.0 times as large on 9 values (mark 50%). This missed our marks. In clamped AlScN it's 6 times. Films switch by nuclei and moving walls.", "That slope's relative changes, against those of coercive fields: the changes are 39% off; 12 of 14 go the right way. This met our marks.", "Barriers have no measured values. Other dopants weren't checked, nor the effects of vacancies.", "VASP's r²SCAN+rVV10 differs by 1% on 6 barriers (of 228 meV per formula unit on average).", "In undoped crystals, on 24 barriers (of 409 meV per formula unit on average), the differences from the RPA are 3% for r²SCAN+rVV10, 4% for r²SCAN, 8% for PBEsol, 4% for LDA and 2% for HSE06.", "The free path is searched twice, the second time harder, and the lower sound one is kept. ", "Our DFT code warns that the Berry phases' mesh is coarse, but 2×2×4 k-points changed 7 polarisations by 0.2% at most.", "Another quasi-random arrangement of the dopants changed 12 uniform barriers by 4% on average, and 19 meV per formula unit at most."], "starting_state": {"r²SCAN+rVV10": {"a_A": 3.152, "c_A": 4.998, "c_over_a": 1.586, "mean_u": 0.3842, "least_and_most_buckling_of_a_column_A": [0.49, 0.65], "volume_per_cation_site_A3": 21.5, "by_element": {"Al": {"coordination": 4.0, "bond_A": 1.894, "bader_charge_e": 2.5}, "Hf": {"coordination": 4.0, "bond_A": 2.031, "bader_charge_e": 2.33}, "Li": {"coordination": 3.9, "bond_A": 2.035, "bader_charge_e": 0.87}, "N": {"coordination": 3.9, "bond_A": 1.906, "bader_charge_e": -2.42}}}, "gap_eV": {"r²SCAN+rVV10": 3.46, "HSE06": 4.3}}, "uniform_reversal": {"by the layered hexagonal structure": {"motion": "Each buckled layer flattens, and buckles the other way.", "barrier_meV_per_formula_unit": {"r²SCAN+rVV10": 160.3, "r²SCAN": 169.4, "PBEsol": 129.1, "LDA": 126.5, "HSE06": 157.7}, "polarisation_uC_per_cm2": {"r²SCAN+rVV10": 128.1, "r²SCAN": 128.0, "PBEsol": 126.9, "LDA": 128.8}, "steepest_slope_as_a_field_there_and_back_MV_per_cm": {"r²SCAN+rVV10": [22.5, 22.1], "r²SCAN": [23.4, 23.2], "PBEsol": [18.7, 18.5], "LDA": [18.8, 18.6]}, "reversed_state's_energy_meV_per_formula_unit": {"r²SCAN+rVV10": 0.2, "r²SCAN": 0.2, "PBEsol": 0.1, "LDA": -0.1}, "r²SCAN+rVV10": {"anions'_mean_travel_against_the_cations_A": 1.157, "effective_charge_of_an_anion_over_that_travel_e": -2.97, "images": {"charge_switched_uC_per_cm2": [0.0, 8.4, 20.7, 38.4, 63.0, 94.4, 128.4, 160.8, 192.8, 217.7, 235.4, 247.7, 256.2], "energy_meV_per_formula_unit": [0.0, 12.9, 48.4, 98.2, 143.1, 160.3, 155.1, 160.3, 142.6, 96.9, 47.1, 12.5, 0.2], "largest_force_left_eV_per_A": 0.07}}, "top": {"r²SCAN+rVV10": {"a_A": 3.313, "c_A": 4.29, "c_over_a": 1.295, "mean_u": 0.5281, "least_and_most_buckling_of_a_column_A": [-0.14, -0.1], "volume_per_cation_site_A3": 20.38, "by_element": {"Al": {"coordination": 4.3, "bond_A": 1.934, "bader_charge_e": 2.52}, "Hf": {"coordination": 4.8, "bond_A": 2.07, "bader_charge_e": 2.35}, "Li": {"coordination": 4.3, "bond_A": 2.052, "bader_charge_e": 0.88}, "N": {"coordination": 4.3, "bond_A": 1.947, "bader_charge_e": -2.44}}}, "gap_eV": {"r²SCAN+rVV10": 2.7, "HSE06": 3.5}}}}, "lowest_free_path_found": {"search": "PET-MAD relaxed 10 paths, towards 1 reversed state. The one that was kept, by its r²SCAN+rVV10 top, began as the route by the layered hexagonal structure, taken by single columns. It has 20 high summits in PET-MAD, of which r²SCAN+rVV10 refined 1.", "barrier_meV_per_formula_unit": {"r²SCAN+rVV10": 72.3, "r²SCAN": 68.7, "PBEsol": 70.4, "LDA": 73.3, "HSE06": 68.8}, "r²SCAN+rVV10": {"barrier_eV_per_cell": 3.47, "barrier_over_the_lowest_uniform_one": 0.45, "columns_at_the_top": {"under a fifth of the way": 14, "on their way": 1, "over four fifths of the way": 9}}, "top": {"r²SCAN+rVV10": {"a_A": 3.159, "c_A": 5.066, "c_over_a": 1.604, "mean_u": 0.4777, "least_and_most_buckling_of_a_column_A": [-0.69, 0.65], "volume_per_cation_site_A3": 21.9, "by_element": {"Al": {"coordination": 3.9, "bond_A": 1.889, "bader_charge_e": 2.5}, "Hf": {"coordination": 3.9, "bond_A": 2.026, "bader_charge_e": 2.33}, "Li": {"coordination": 3.8, "bond_A": 2.022, "bader_charge_e": 0.87}, "N": {"coordination": 3.9, "bond_A": 1.901, "bader_charge_e": -2.42}}}, "gap_eV": {"r²SCAN+rVV10": 3.41, "HSE06": 4.16}}}, "changes": {"from": "AlN, stress-free", "the barrier to uniform reversal by the layered hexagonal structure, in meV per formula unit": {"r²SCAN+rVV10": -65.9, "r²SCAN": -65.4, "PBEsol": -65.4, "LDA": -67.6, "HSE06": -65.9, "methods_agree_on_the_sign": "yes"}, "the barrier on the lowest free path found, in meV per formula unit": {"r²SCAN+rVV10": -22.7, "r²SCAN": -22.7, "PBEsol": -22.1, "LDA": -22.7, "HSE06": -23.2, "methods_agree_on_the_sign": "yes"}, "the polarisation that reverses by the layered hexagonal structure, in μC/cm²": {"r²SCAN+rVV10": -6.9, "r²SCAN": -6.7, "PBEsol": -6.9, "LDA": -7.2, "methods_agree_on_the_sign": "yes"}}, "r²SCAN+rVV10_structure_at_the_top_by_the_layered_hexagonal_structure": {"cell_A": [[9.938, 0.0, 0.0], [0.0, 11.475, 0.0], [0.0, 0.0, 8.58]], "fractional_positions": {"Al": "0.9972 0.9990 0.9645; 0.1620 0.2497 0.9631; 0.0011 0.1617 0.2137; 0.1670 0.4166 0.2047; 0.9952 0.9979 0.4625; 0.1611 0.2509 0.4646; 0.9999 0.1632 0.7139; 0.1601 0.4131 0.7220; 0.0016 0.5043 0.9545; 0.1695 0.7465 0.9461; 0.0068 0.6730 0.2122; 0.1636 0.9130 0.2044; 0.9982 0.5049 0.4739; 0.1626 0.7509 0.4796; 0.9953 0.6722 0.7153; 0.1591 0.9159 0.7228; 0.3322 0.9986 0.9594; 0.5022 0.2436 0.9750; 0.3287 0.1681 0.2042; 0.4970 0.4151 0.2051; 0.5035 0.2481 0.4538; 0.3304 0.1679 0.7249; 0.3279 0.5066 0.9577; 0.5005 0.7462 0.9614; 0.3326 0.6772 0.2138; 0.5017 0.9143 0.2022; 0.5066 0.7496 0.4639; 0.5065 0.9130 0.7256; 0.6699 0.9984 0.9643; 0.8335 0.2462 0.9541; 0.6679 0.1598 0.2148; 0.6710 0.9962 0.4630; 0.8327 0.2452 0.4744; 0.6676 0.1594 0.7133; 0.8356 0.4178 0.7118; 0.6697 0.5089 0.9774; 0.8323 0.7491 0.9789; 0.8352 0.9150 0.2120; 0.6688 0.5085 0.4517; 0.8309 0.7477 0.4479; 0.6716 0.6740 0.7231; 0.8344 0.9129 0.7156", "Hf": "0.3338 0.9998 0.4698; 0.5083 0.4130 0.7276; 0.3291 0.5054 0.4700; 0.8379 0.4133 0.2181", "Li": "0.3358 0.6772 0.7144; 0.6629 0.6749 0.2064", "N": "0.0023 0.9997 0.2257; 0.1640 0.2507 0.2262; 0.9999 0.1640 0.4789; 0.1526 0.4124 0.4826; 0.9965 0.0015 0.7304; 0.1630 0.2477 0.7302; 0.9980 0.1664 0.9774; 0.1637 0.4160 0.9736; 0.0124 0.5067 0.2317; 0.1660 0.7543 0.2347; 0.9967 0.6662 0.4800; 0.1557 0.9162 0.4823; 0.9987 0.5005 0.7260; 0.1555 0.7556 0.7217; 0.0037 0.6653 0.9762; 0.1659 0.9163 0.9733; 0.3312 0.0029 0.2220; 0.4986 0.2464 0.2217; 0.3329 0.1803 0.4819; 0.5120 0.4124 0.4760; 0.3310 0.0013 0.7313; 0.5025 0.2356 0.7357; 0.3300 0.1675 0.9754; 0.4992 0.4148 0.9800; 0.3320 0.4956 0.2238; 0.4918 0.7585 0.2281; 0.3327 0.6775 0.4664; 0.5105 0.9155 0.4837; 0.3255 0.4914 0.7299; 0.5094 0.7549 0.7293; 0.3311 0.6667 0.9872; 0.4998 0.9209 0.9726; 0.6661 0.9975 0.2267; 0.8342 0.2363 0.2348; 0.6650 0.1638 0.4766; 0.8324 0.4162 0.4805; 0.6714 0.9991 0.7297; 0.8320 0.2486 0.7220; 0.6699 0.1656 0.9803; 0.8379 0.4131 0.9734; 0.6589 0.4933 0.2221; 0.8459 0.7543 0.2210; 0.6701 0.6660 0.4888; 0.8336 0.9153 0.4760; 0.6806 0.5043 0.7369; 0.8365 0.7534 0.7358; 0.6678 0.6681 0.9666; 0.8337 0.9185 0.9803"}}, "run_times": ["one route's r²SCAN+rVV10 relaxations and elastic bands in our DFT code, with starts and steps from PET-MAD (96 atoms): 538 s on 8 vCPUs (AMD EPYC 9755).", "a search for paths with PET-MAD, and its r²SCAN+rVV10 saddles in our DFT code, 2 runs (96 atoms): 1,764 to 6,307 s each on 16 vCPUs (Intel Xeon 6975P-C, Intel Xeon Platinum 8488C).", "r²SCAN+rVV10 single points in our DFT code, with a search for lower electronic states and Bader charges (96 atoms): 728 s on 8 vCPUs (AMD EPYC 9755).", "the phases, bands and saddle relaxed again in r²SCAN, in our DFT code, with steps from PET-MAD (96 atoms): 471 s on 8 vCPUs (Intel Xeon 6975P-C).", "r²SCAN single points in our DFT code, with a search for lower electronic states (96 atoms): 287 s on 8 vCPUs (AMD EPYC 9755).", "the phases, bands and saddle relaxed again in PBEsol, in our DFT code, with steps from PET-MAD (96 atoms): 318 s on 8 vCPUs (AMD EPYC 9755).", "PBEsol single points in our DFT code, with a search for lower electronic states (96 atoms): 83 s on 8 vCPUs (AMD EPYC 9755).", "the phases, bands and saddle relaxed again in LDA, in our DFT code, with steps from PET-MAD (96 atoms): 303 s on 8 vCPUs (AMD EPYC 9755).", "LDA single points in our DFT code, with a search for lower electronic states (96 atoms): 68 s on 8 vCPUs (AMD EPYC 9755).", "HSE06 single points in our DFT code, with a search for lower electronic states (96 atoms): 42 s on one H100.", "r²SCAN+rVV10 single points in our DFT code, with a search for lower electronic states and Berry phases (96 atoms): 380 s on 8 vCPUs (AMD EPYC 9755).", "r²SCAN single points in our DFT code, with a search for lower electronic states and Berry phases (96 atoms): 484 s on 8 vCPUs (AMD EPYC 9755).", "PBEsol single points in our DFT code, with a search for lower electronic states and Berry phases (96 atoms): 96 s on 8 vCPUs (AMD EPYC 9755).", "LDA single points in our DFT code, with a search for lower electronic states and Berry phases (96 atoms): 80 s on 8 vCPUs (AMD EPYC 9755)."]}